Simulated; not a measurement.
{"formula": "Ba2AgAl4Si3", "space_group": "P-4m2", "property": "optical response and colour of a metal", "method": {"name": "r²SCAN", "program": "dft", "known_error": "In our tests on 21 metals, its reflectance near 633 nm missed the measured one by 4 percentage points in the median, but by 19 to 28 in copper, TiN and AuAl₂, and in an earlier test by 38 in VN."}, "notes": ["The spectrum is that of independent particles, without local fields or spin–orbit coupling. The free electrons' damping isn't calculated, but taken as 0.1 eV. The transitions between bands are smeared by 0.1 eV, and their lifetimes, which would smooth peaks and dips, are left out.", "A reflectance is a flat surface's at normal incidence, and the colour is that of its mirror reflection in daylight. They and ε are means over polarisations. The film is free-standing and has that mean ε, and the sunlight is AM1.5G. The sphere is far smaller than the wavelength, and a value for a range is a mean over photon energy. The dip is the lowest clear local minimum from 390 to 750 nm, and its place is only rough.", "The lowest plasmon is taken as the first energy at which ε₁ rises through zero with an ε₂ under 2, or under 5 if that zero is sharp. The strongest peak of energy loss can lie far higher. Over 8 eV ε₁ often grazes zero, so the plasmon can be many eV wide, and another zero could have counted. Its energy hasn't been tested against measurement."], "structure": {"cell": {"a": 4.577, "c": 10.527}, "sites": [["Ba", "2g", 0, 0.5, 0.2482], ["Ag", "1a", 0, 0, 0], ["Al", "1c", 0.5, 0.5, 0.5], ["Al", "1d", 0, 0, 0.5], ["Al", "2g", 0, 0.5, 0.8759], ["Si", "1b", 0.5, 0.5, 0], ["Si", "2g", 0, 0.5, 0.6215]], "relaxed_in": "r²SCAN", "starting_structure": "a calculated one from the Alexandria database"}, "values": {"unscreened_plasma_energy_of_free_electrons_eV": 3.64, "least_unscreened_plasma_energy_over_polarisations_eV": 1.45, "polarisation_of_plasmon_and_onset": "across c", "lowest_plasmon_eV": 12.48, "interband_onset_eV": null, "reflectance_percent": {"450 nm": 54, "550 nm": 55, "633 nm": 53, "650 nm": 54}, "permittivity_at_633_nm": {"ε1": 1.5, "ε2": 20}, "dip_in_reflectance": {"wavelength_nm": 600, "reflectance_percent": 53}, "interband_ε2": {"0.5 eV": 64, "0.75 eV": 34, "1 eV": 28, "1.25 eV": 23, "1.5 eV": 25, "2 eV": 20, "3 eV": 17, "5 eV": 6.3}, "colour_CIELAB": {"L*": 78, "a*": -1, "b*": 0, "C*": 1}, "sunlight_absorbed_by_an_opaque_piece_percent": 42, "daylight_through_a_10_nm_film_percent": 22, "width_of_hyperbolic_range_eV": 0.0, "absorption_of_a_small_sphere_in_water_um2_per_um3": {"400 to 700 nm": 13, "700 to 1350 nm": 5.1}, "mean_interband_ε2_from_800_to_2500_nm": 31}, "ground_state": {"method": "r²SCAN", "program": "dft", "energy_above_hull_meV_per_atom": 91, "magnetic_order": "none"}, "notes_on_the_results": {"notes": ["The free electrons' plasma energy is 3.64 eV (4.3 across c and 1.5 along c). The plasmon is given for light polarised across c, where the crystal conducts best. With the transitions between bands, the lowest plasmon lies at 12.48 eV, where that polarisation's ε₁ rises through zero and ε₂, with the free electrons' part, is 0.38.", "For light polarised across c, the ε₂ of the transitions between bands is already over 1 at 0.3 eV, the lowest energy that is looked at, so no onset is given. A clear window, in which it stays under 1 just above the plasmon, is looked for only where the plasmon lies under 5 eV.", "At 633 nm, by axis, ε is −0.68 + 20i across c and 6.0 + 21i along c. Depending on the polarisation, it reflects 55% across c and 50% along c, a contrast of 4 points by the unrounded values.", "The absorption of a small sphere of it in water has no strong, clear peak between 0.5 and 5 eV, but rises to 80 μm² per μm³ by 5 eV. The sphere's plasmon needs ε₁ near −3.5 and a small ε₂.", "From 0.3 eV, the lowest energy that is looked at, to 2.92 eV, ε₁ is negative for one polarisation and positive for another. But to count as hyperbolic it has to be larger in size than ε₂ in both, and no such range is 0.05 eV wide. Within that stretch it comes nearest at 0.64 eV, where ε is −56 + 58i across c and 27 + 27i along c."]}, "run_times": {"this_property": ["r²SCAN single point with independent-particle optics (10 atoms, 256 k-points, 128-point k-mesh for the optics, 107 bands, k·p interpolation between the k-points): 78 s on 4 vCPUs (AMD EPYC)."]}}